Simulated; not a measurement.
{"formula": "CsRb2TcBr8", "space_group": "P2/m", "property": "magnetic ground state among collinear orders", "method": {"name": "r²SCAN+rVV10", "program": "dft", "known_error": "On oxides and halides that come out as metals without a U in our tests, it told rightly whether a magnet has a net moment or is an antiferromagnet in 25 of 44, and gave moments to 32 of 38 that have no magnetic order. Its competing phases and elements may have used any of our builds. Put on one zero, their energies agreed within 0.13 meV per atom in nine of ten, but about one magnetic run in fifty ended in another state."}, "notes": ["The moments are spins alone, and a site's is that within a sphere whose radius is about 0.4 of its atom's shortest bond. That holds only a third to three quarters of a 4d or 5d ion's spin.", "A label such as Br1 counts that element's sites, in the structure's order.", "Without a U, r²SCAN+rVV10 can turn an insulating oxide or halide with moments into a metal.", "r²SCAN+rVV10 can give a metal moments that are too large, or that the real one lacks, and can choose the wrong order."], "caution": "Some of these results are doubtful; see the notes after them.", "values": {"magnetic_order": "antiferromagnetic", "kind_of_order_is_decided_in_this_method": false, "net_moment_μB_per_formula_unit": 0.0, "site_moments_μB": {"Tc": [2.18, -2.18], "Br1": [0.03, -0.03], "Br3": [0.03, -0.03]}, "list_of_orders": [{"order": "the ground state's order (spins opposed in all of the Tc–Tc pairs at 6.04 Å, all at 7.20 Å and all at 9.58 Å)", "energy_meV_per_magnetic_atom": -12.5}, {"order": "spins opposed in all of the Tc–Tc pairs at 6.04 Å, all at 7.20 Å and none at 9.58 Å", "energy_meV_per_magnetic_atom": -12.2}, {"order": "spins opposed in all of the Tc–Tc pairs at 6.04 Å, none at 7.20 Å and all at 9.58 Å", "energy_meV_per_magnetic_atom": -7.3}, {"order": "spins opposed in none of the Tc–Tc pairs at 6.04 Å, all at 7.20 Å and all at 9.58 Å", "energy_meV_per_magnetic_atom": -5.0}, {"order": "parallel spins", "energy_meV_per_magnetic_atom": 0}]}, "structure": {"cell": {"a": 6.045, "b": 7.199, "c": 9.582, "beta": 106.13}, "sites": [["Cs", "1a", 0, 0, 0], ["Rb", "2n", 0.3464, 0.5, 0.6812], ["Tc", "1c", 0, 0, 0.5], ["Br", "2m", 0.3484, 0, 0.7193], ["Br", "2n", 0.2455, 0.5, 0.0033], ["Br", "4o", 0.1683, 0.2454, 0.3721]], "relaxed_in": "r²SCAN+rVV10", "starting_structure": "a calculated one from the Alexandria database"}, "ground_state": {"method": "r²SCAN+rVV10", "program": "dft", "energy_above_hull_meV_per_atom": 53}, "notes_on_the_results": {"notes": ["By their coarse meshes of k-points, the list's energies can be several meV off.", "The magnetic order is undecided, since the orders that were compared may have ended in different structures or states. The values are for the one that ends lowest. Spins are opposed in all of the Tc–Tc pairs at 6.04 Å and in all at 7.20 Å. The spins form alternating (1 1 −1) layers, 4.5 Å apart. With its spins parallel, the net moment is 3.25 μB per formula unit, which counts the spin outside the spheres too.", "This is the lowest state found from nine collinear starts. The list's distances and energies, per Tc, are from rougher runs with fewer k-points, on the structure relaxed from parallel spins. With the full k-points, and relaxed only where that promised a gain, this state lies 66 meV per Tc below parallel spins. Relaxing this order promised next to no gain, so its structure is the one to which the parallel start relaxed. The list leaves out further states, from +10.1 up. In the list, the states at −5.0 and 0 are metals.", "The spins lie far apart for so large a coupling. So the final difference probably comes from a distortion or a state that only one of the orders reached."]}}